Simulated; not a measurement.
{"formula": "Cd4Te3Se", "space_group": "R3m", "property": "point defect", "of": {"defect": "Te on Se's site"}, "method": {"name": "HSE06 supercell at one k-point, with the atoms held where r²SCAN+rVV10 left them after a search in PBEsol, and corrected for its size", "program": "VASP 6.6.1, with our DFT code for the band gap and the permittivities, and pydefect 0.10.1 for the correction", "known_error": "This sort of defect wasn't checked systematically, but donors' levels deeper than 0.1 eV were 0.3 eV from measured ones on average, and anion vacancies' 0.5 eV."}, "notes": ["Charges from +2 to −2 were calculated, in a supercell of 56 atoms whose images lie 12.0 Å apart. There, at one mean-value k-point, away from Γ, VASP relaxed 15 defect structures with PBEsol, and then, with r²SCAN+rVV10, the best at each charge that the defect held. A relaxation stops, often at its first step in the second functional, once it is predicted to gain under 4 meV more in the first or 8 meV in the second, and that gain is counted. One that runs out of steps may have up to 50 meV left. The size correction (after Kumagai and Oba) uses a static permittivity of 10.5 to 10.6 by axis.", "An electron that might trap itself beside it wasn't sought. Only the nearest neighbours are listed, so longer bonds may be left out.", "The remaining notes are on the crystal's structure and ground state.", "Without spin–orbit coupling, a narrow gap in r²SCAN+rVV10 of a compound of Sb, Te, Hg or Tl can be too wide as well as too narrow.", "With spin–orbit coupling a gap in r²SCAN+rVV10 is usually too narrow, so it needn't be nearer the real one than the gap without."], "structure": {"cell": {"a": 4.536, "c": 44.43}, "sites": [["Cd", "3a", 0, 0, 0], ["Cd", "3a", 0, 0, 0.2473], ["Cd", "3a", 0, 0, 0.4948], ["Cd", "3a", 0, 0, 0.7424], ["Te", "3a", 0, 0, 0.184], ["Te", "3a", 0, 0, 0.4315], ["Te", "3a", 0, 0, 0.9364], ["Se", "3a", 0, 0, 0.6829]], "relaxed_in": "r²SCAN+rVV10", "starting_structure": "a calculated one from the Alexandria database"}, "values": {"host_band_gap_eV": 1.19, "stable_charges": [0], "transition_levels": []}, "ground_state": {"method": "r²SCAN+rVV10", "program": "our DFT code", "energy_above_hull_meV_per_atom": 14, "magnetic_order": "none"}, "notes_on_the_results": {"notes": ["VASP then ran HSE06 on one of the defect's structures and on the perfect cell, with the atoms held. Those are the states that were stable in r²SCAN or might become so, and the hybrid hasn't tested any other charge. The valence-band top is the perfect cell's highest level, moved by r²SCAN's step from its k-point to the true top, and the gap of 1.2 eV is HSE06's by our DFT code. These values leave out spin–orbit coupling, which narrows the ground state's gap by 0.26 eV.", "The defect is neutral at every Fermi level, with no level found in the gap. No positive state was found to be stable in the gap. No negative state was found to be stable in the gap.", "Counting from the valence-band top, the study from r²SCAN+rVV10's energies, in the same gap, has no level in the gap.", "At a charge of 0, it has 4 Cd at 2.78 to 2.85 Å, where Se had 4 Cd at 2.64 to 2.72 Å.", "The remaining notes are on the crystal's structure and ground state.", "Another structure of this formula, one from the Materials Project in space group Pmm2, lies 6 meV per atom below the crystal."]}, "run_times": {"this_property": ["Our DFT code, r²SCAN single point, 2 runs (8 atoms): 11 s (49 k-points) and 16 s (128 k-points) on 4 vCPUs (AMD EPYC).", "Our DFT code, r²SCAN single point with band energies, 3 runs (8 atoms, 100 k-points): from 12 s (bands at 3 k-points) to 24 s (bands at 59 k-points) on 4 vCPUs, summing to 59 s.", "Our DFT code, HSE06 single point (8 atoms, 100 k-points): 95 s on 16 vCPUs (AMD EPYC).", "Our DFT code, r²SCAN DFPT Γ-point phonons, permittivity and Born charges with their ground state (8 atoms, 100 k-points, 675-point k-mesh for the density and further k-points of its own for the field's response): 1.9 min on 16 vCPUs (AMD EPYC).", "pydefect, finite-size charge corrections, 15 runs: 2 to 3 s each on 4 vCPUs, summing to 36 s.", "Its runs, timed or not, include those on the perfect crystal, and the semilocal search for the defect's structures."]}}